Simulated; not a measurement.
{"formula": "YMg", "space_group": "Pm-3m", "property": "relaxed structure and ground state", "method": {"name": "PBE0", "program": "dft", "in_general": "The crystal is relaxed with density functional theory in a plane-wave PAW code, using PBE0, a hybrid functional with a quarter of exact exchange, with spin. DFT starts from a learned potential's guess (PET-MAD or PET-OMat) where that lies near the starting structure, and from the starting structure too where the guess goes far. A few collinear magnetic orders are tried wherever a moment survives, and the relaxation keeps the starting symmetry unless such an order lowers it. All this is at 0 K, for perfectly ordered crystals, without zero-point energy, spin–orbit coupling, a Hubbard U or long-range dispersion forces. Here r²SCAN relaxes each crystal first and searches its magnetic orders. PBE0 then relaxes it again on a coarser k-mesh, and its energy is corrected to the usual mesh by the change that r²SCAN shows between the two. In HSE06, where we tested it, that leaves an error of about 2 meV per atom in an insulator, and up to 20 in a metal. Where both functionals give a crystal no moments and a gap of over 0.15 eV, and r²SCAN shows that the coarser mesh displaces its structure, that is corrected in the same way."}, "notes": ["PBE0 began from r²SCAN's result, and ran on a coarser k-mesh. Its energy is corrected to the usual mesh by the change that r²SCAN shows between the two, which in a metal leaves it uncertain by 5 to 20 meV per atom."], "values": {"volume_Å3_per_atom": 27.76, "density_g_per_cm3": 3.39, "formation_energy_eV_per_atom": -0.115, "band_gap_eV": 0.0, "magnetic_order": "none"}, "structure": {"cell": {"a": 3.815}, "sites": [["Y", "1a", 0, 0, 0], ["Mg", "1b", 0.5, 0.5, 0.5]], "relaxed_in": "PBE0", "starting_structure": "a measured one from the Crystallography Open Database", "before_relaxation": {"space_group": "Pm-3m", "cell": {"a": 3.797}, "sites": [["Y", "1a", 0, 0, 0], ["Mg", "1b", 0.5, 0.5, 0.5]]}}, "measured": ["Measured at an unlisted temperature: a = 3.797 Å (Zanicchi et al., Journal of the Less-Common Metals 142, L31, 1988; COD 1539461). The relaxed volume is 1.4% larger."], "notes_on_the_results": {"notes": ["Relaxed YMg: space group Pm-3m, 2 atoms in the primitive cell, 27.76 Å³ per atom, 3.39 g/cm³", "Neighbours: Y has 8 Mg at 3.30 Å and 6 Y at 3.82 Å. Mg has 8 Y at 3.30 Å [cube]. The shortest Mg–Mg distance is 3.82 Å.", "Formation energy: −0.115 eV per atom, from hcp Y (space group P6_3/mmc, ferromagnetic in the lowest state that our search found in PBE0, unlike the real metal) and hcp Mg (space group P6_3/mmc).", "Magnetism: no moments. No lower state with moments came from a search in r²SCAN.", "r²SCAN had relaxed the crystal to 27.76 Å³ per atom.", "Band gap (PBE0): none, so it is a metal."]}, "run_times": {"this_calculation": ["r²SCAN single point, 11 runs: from 2 s (2 atoms, 11×11×11 k-mesh, light settings) to 5 s (4 atoms, 512 k-points, spin-polarised, light settings) on 4 vCPUs (AMD EPYC), summing to 36 s.", "r²SCAN relaxation, 2 runs (2 atoms): 3 s (13×13×13 k-mesh, 2 steps) and 5 s (4,000 k-points, 4 steps) on 4 vCPUs (AMD EPYC).", "PBE0 relaxation (2 atoms, 864 k-points, 2 steps): 40 s on 16 vCPUs (Intel Xeon).", "Together these used 14 vCPU-minutes."]}}